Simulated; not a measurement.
{"material": "amorphous SiO₂/largely crystalline HfO₂ with an oxide layer of 50% Ce and 50% Mg", "family": "dipole layers between amorphous silica and largely crystalline hafnia", "design": {"dopant": "Ce", "codopant": "Mg", "share": 50}, "added_cations_1e14_per_cm2": {"Ce": 3.63, "Mg": 3.63}, "method": "Learned potentials made this structure. NEP89 quenched the two films, and PET-MAD relaxed them, and then, with every mass set to 25 u, melted the middle of the stack at 5000 K, held it at 3200 K for 4.5 ps, cooled it to 1400 K in 9 ps and then to 100 K, and relaxed it. r²SCAN at 500 eV (PAW, Γ point, dipole correction) then relaxed it for up to 12 steps, towards 0.12 eV/Å. Atoms tagged 0 stayed where the potentials put them, and those tagged 2 moved as one body. The undoped stacks' and crystalline oxides' values were calculated beforehand in the DFT code, with the same PAW files. A threshold shift is the vacuum step of a blank, which is the same stack with a layer of HfO₂, less this stack's.", "check_against_measurements": "This method missed its check: for six elements, differences between mean shifts were 0.32 V off, where 0.25 was allowed and predicting no change gives 0.44. That supports a large change's direction, and not its size. The other quantities are unchecked. No measured shift was compared for Ce.", "limits": "There is no silicon channel, gate metal or fixed charge, and the layer was put at the interface by hand. The potentials have no explicit long-range electrostatics. PET-MAD's energies favour large dipoles more than r²SCAN's do, so it probably exaggerates differences between layers. The slab's free faces can set its gap. The melt's height is fixed by an assumed volume for each oxide, which the added thickness mostly repeats.", "note": "This is one small glass. Its step scatters from glass to glass by 0.6 to 1.2 V, depending on the layer, so only the mean of many is a prediction. A state's shares are as the DFT code divides it among the atoms, and another division would give other shares.", "zero_of_the_shifts": "The blank only adds HfO₂ to HfO₂, which should shift nothing, yet its vacuum step lies 0.26 ± 0.05 V from that of the stack with no layer, for an unknown cause. So the zero of these shifts is unsure by about that much, and those from the blank were mostly more negative than the measured ones.", "threshold_shift_of_all_cells_V": {"mean": -0.422, "standard_error": 0.064, "cells": 125, "mean_from_the_stack_with_no_layer": -0.147}, "r2SCAN": {"vacuum_step_hafnia_less_silica_eV": -2.007, "slab_gap_eV": 1.331, "highest_filled_state_shares": {"Si": 0.04, "O": 0.94, "Hf": 0.0, "Ce": 0.0, "Mg": 0.02}, "lowest_empty_state_shares": {"Si": 0.0, "O": 0.03, "Hf": 0.0, "Ce": 0.96, "Mg": 0.0}, "threshold_shift_V": 0.741, "largest_force_left_eV_per_angstrom": 0.077, "dopants": {"Ce": {"effective_coordination_number": 4.88, "oxygen_bond_angstrom": 2.226, "share_of_its_oxygens_on_Si": 0.25, "share_of_its_oxygens_on_Hf": 0.65}, "Mg": {"effective_coordination_number": 3.74, "oxygen_bond_angstrom": 2.011, "share_of_its_oxygens_on_Si": 0.67, "share_of_its_oxygens_on_Hf": 0.42}}, "Si_O_Si_bridges": 42, "oxygens_on_one_Si": 12, "O_O_bonds": 0}, "structure_from_the_learned_potentials": {"cell_angstrom": [10.5, 10.5, 29.0], "elements": "Si O Si O O O O O O Si O O Si O O O Si O O O Si O O O Si O O O O O Si O Si Si Si Si Si Si O O O O O Si Si O O O Si O O Si O Si Si O O Si O Si O O O O Si O O O O O Si O O O O Hf O O O O Hf O O Hf O Hf Hf O O O O O Hf O Hf O Hf O Hf Hf Hf O Hf O Hf O Hf O Hf O O Hf O O Hf O Hf O O O O O O Hf Hf Hf Hf O O O O Hf O O O O O O O O O Hf O O Ce Ce Mg O O Ce O O Mg O Mg O O Ce O O O O Mg O", "tags": "11010110011110111000000011111010111100011100100100101001100110111001000112222112122212121111211211121212221122211211221112111221122222221111221211111111111111111111", "positions_angstrom": [[0.062, 3.575, 13.654], [7.382, 9.981, 15.165], [9.562, 9.841, 6.598], [0.561, 7.902, 12.03], [8.583, 8.67, 5.99], [0.324, 5.942, 10.192], [1.445, 1.131, 11.986], [3.155, 3.699, 8.153], [9.185, 4.072, 5.893], [3.389, 6.436, 11.193], [2.882, 10.39, 10.22], [2.327, 1.304, 18.081], [7.536, 8.156, 9.857], [2.905, 9.26, 7.885], [3.342, 10.014, 12.878], [5.994, 3.042, 10.367], [2.505, 9.007, 9.478], [1.441, 1.63, 7.588], [7.373, 2.01, 6.072], [2.531, 6.176, 7.603], [7.741, 3.559, 6.524], [5.068, 5.57, 7.882], [2.299, 7.861, 5.662], [6.284, 1.317, 8.344], [2.981, 0.524, 11.726], [1.368, 3.438, 9.913], [9.287, 0.264, 11.836], [4.281, 6.844, 12.478], [6.664, 1.096, 12.032], [8.574, 0.166, 7.615], [6.716, 8.46, 15.036], [7.752, 3.458, 8.18], [0.541, 8.288, 13.606], [7.024, 2.472, 9.246], [5.577, 2.321, 11.805], [7.877, 0.538, 11.082], [7.122, 0.737, 7.087], [2.515, 6.272, 5.985], [0.587, 4.054, 7.608], [9.728, 7.645, 14.263], [4.052, 1.764, 11.674], [3.82, 5.405, 10.014], [2.121, 0.061, 5.684], [1.067, 1.28, 6.02], [0.102, 7.541, 10.511], [4.037, 5.784, 5.508], [10.129, 0.573, 5.685], [0.946, 8.567, 9.583], [3.575, 5.255, 8.437], [0.416, 9.106, 7.109], [5.704, 3.338, 13.063], [7.108, 8.424, 6.689], [5.664, 1.227, 18.049], [5.492, 5.781, 6.322], [1.964, 9.177, 6.559], [7.347, 9.715, 10.345], [7.46, 9.391, 19.885], [1.657, 3.068, 8.325], [7.347, 8.009, 8.248], [1.024, 4.672, 10.951], [6.564, 7.172, 10.593], [6.373, 9.893, 6.529], [3.203, 7.799, 10.313], [2.178, 5.491, 11.807], [0.07, 0.705, 12.697], [0.985, 2.749, 5.31], [1.237, 5.369, 5.437], [8.223, 1.751, 10.062], [6.233, 7.219, 6.056], [6.572, 4.59, 5.996], [0.334, 4.105, 6.008], [9.076, 7.83, 10.228], [5.666, 9.178, 17.962], [2.244, 8.086, 21.869], [0.481, 3.152, 23.684], [3.993, 6.972, 22.156], [5.739, 5.565, 21.67], [0.569, 6.657, 19.959], [5.67, 3.8, 17.85], [7.497, 0.345, 23.621], [5.714, 10.475, 19.64], [3.989, 3.156, 23.682], [0.488, 0.343, 23.627], [3.987, 1.721, 22.158], [8.843, 9.492, 17.837], [0.493, 6.969, 22.162], [0.676, 2.5, 18.193], [7.485, 3.155, 23.68], [7.412, 1.453, 19.97], [9.218, 1.654, 18.127], [0.219, 6.162, 16.264], [0.406, 9.485, 19.565], [9.236, 4.305, 23.257], [3.937, 4.167, 19.634], [8.858, 6.22, 15.333], [2.232, 0.309, 21.672], [9.169, 0.098, 19.56], [0.35, 9.623, 16.283], [7.295, 2.517, 18.151], [2.235, 4.304, 23.257], [4.048, 7.936, 18.445], [5.737, 2.836, 21.862], [3.984, 2.605, 18.221], [3.986, 5.596, 23.624], [0.483, 1.718, 22.155], [3.999, 8.404, 23.684], [9.275, 5.53, 19.596], [9.04, 6.732, 18.037], [5.738, 4.306, 23.251], [7.493, 8.405, 23.682], [5.744, 8.089, 21.861], [7.381, 7.975, 18.324], [2.535, 6.548, 17.805], [9.236, 5.565, 21.677], [2.219, 5.322, 19.396], [4.012, 9.349, 19.95], [9.246, 9.557, 23.253], [9.247, 8.086, 21.869], [5.696, 6.638, 18.134], [0.535, 1.462, 19.994], [7.709, 4.214, 19.276], [0.498, 8.402, 23.69], [7.446, 6.668, 20.044], [5.772, 5.223, 19.489], [2.251, 10.457, 19.585], [7.488, 1.721, 22.151], [5.746, 9.554, 23.252], [0.312, 4.232, 19.221], [3.914, 6.663, 20.025], [5.74, 0.312, 21.67], [7.484, 5.597, 23.629], [7.493, 6.972, 22.157], [3.99, 0.345, 23.626], [2.234, 2.833, 21.872], [9.242, 0.312, 21.666], [2.229, 5.56, 21.674], [7.299, 2.02, 16.184], [4.01, 1.439, 20.001], [4.075, 5.193, 15.353], [1.522, 3.667, 14.412], [0.487, 5.594, 23.634], [2.244, 9.554, 23.258], [7.28, 4.954, 15.739], [9.235, 2.839, 21.864], [5.806, 3.73, 15.225], [0.455, 8.145, 17.728], [6.198, 6.768, 12.328], [9.521, 4.59, 14.329], [7.479, 7.671, 16.274], [2.159, 5.634, 15.529], [0.134, 3.95, 12.082], [4.194, 2.09, 16.05], [2.276, 2.206, 15.528], [0.462, 1.957, 16.271], [5.705, 0.363, 16.117], [1.918, 7.724, 14.318], [5.132, 8.859, 15.142], [9.324, 0.474, 15.892], [0.338, 9.948, 13.711], [10.09, 1.957, 13.68], [2.294, 3.818, 17.648], [7.057, 7.371, 13.89], [3.746, 8.401, 13.744], [2.464, 9.123, 17.998]]}, "structure_after_r2SCAN": {"cell_angstrom": [10.5, 10.5, 29.0], "elements": "Si O Si O O O O O O Si O O Si O O O Si O O O Si O O O Si O O O O O Si O Si Si Si Si Si Si O O O O O Si Si O O O Si O O Si O Si Si O O Si O Si O O O O Si O O O O O Si O O O O Hf O O O O Hf O O Hf O Hf Hf O O O O O Hf O Hf O Hf O Hf Hf Hf O Hf O Hf O Hf O Hf O O Hf O O Hf O Hf O O O O O O Hf Hf Hf Hf O O O O Hf O O O O O O O O O Hf O O Ce Ce Mg O O Ce O O Mg O Mg O O Ce O O O O Mg O", "tags": "11010110011110111000000011111010111100011100100100101001100110111001000112222112122212121111211211121212221122211211221112111221122222221111221211111111111111111111", "positions_angstrom": [[-0.122, 3.407, 13.482], [7.321, 9.575, 14.888], [9.562, 9.841, 6.598], [0.388, 7.756, 12.037], [8.583, 8.67, 5.99], [0.314, 5.926, 10.102], [1.384, 1.025, 11.935], [3.155, 3.699, 8.153], [9.185, 4.072, 5.893], [3.284, 6.372, 11.178], [2.895, 10.337, 10.22], [2.179, 0.679, 17.879], [7.444, 8.091, 9.862], [2.905, 9.26, 7.885], [3.32, 10.036, 12.9], [5.974, 3.043, 10.318], [2.457, 8.98, 9.467], [1.441, 1.63, 7.588], [7.373, 2.01, 6.072], [2.531, 6.176, 7.603], [7.741, 3.559, 6.524], [5.068, 5.57, 7.882], [2.299, 7.861, 5.662], [6.284, 1.317, 8.344], [2.959, 0.502, 11.704], [1.353, 3.396, 9.907], [9.224, 0.064, 11.721], [4.198, 6.718, 12.458], [6.616, 1.085, 12.002], [8.574, 0.166, 7.615], [6.613, 8.082, 14.823], [7.752, 3.458, 8.18], [0.395, 8.156, 13.6], [7.029, 2.463, 9.229], [5.542, 2.323, 11.736], [7.799, 0.459, 11.036], [7.122, 0.737, 7.087], [2.515, 6.272, 5.985], [0.587, 4.054, 7.608], [9.612, 7.6, 14.401], [4.01, 1.761, 11.649], [3.782, 5.366, 10.023], [2.121, 0.061, 5.684], [1.067, 1.28, 6.02], [0.019, 7.504, 10.47], [4.037, 5.784, 5.508], [10.129, 0.573, 5.685], [0.883, 8.588, 9.618], [3.575, 5.255, 8.437], [0.416, 9.106, 7.109], [5.68, 3.413, 12.928], [7.108, 8.424, 6.689], [5.521, 0.594, 17.774], [5.492, 5.781, 6.322], [1.964, 9.177, 6.559], [7.205, 9.649, 10.336], [7.317, 8.769, 19.688], [1.657, 3.068, 8.325], [7.347, 8.009, 8.248], [0.939, 4.637, 10.889], [6.481, 7.083, 10.583], [6.373, 9.893, 6.529], [3.1, 7.75, 10.33], [2.08, 5.418, 11.806], [-0.014, 0.57, 12.576], [0.985, 2.749, 5.31], [1.237, 5.369, 5.437], [8.193, 1.697, 10.059], [6.233, 7.219, 6.056], [6.572, 4.59, 5.996], [0.334, 4.105, 6.008], [8.99, 7.771, 10.219], [5.504, 8.505, 17.848], [2.081, 7.406, 21.649], [0.318, 2.472, 23.464], [3.83, 6.292, 21.936], [5.575, 4.886, 21.45], [0.388, 6.02, 19.702], [5.528, 3.189, 17.688], [7.334, -0.334, 23.401], [5.549, 9.854, 19.409], [3.826, 2.476, 23.462], [0.324, -0.337, 23.407], [3.823, 1.041, 21.937], [8.764, 8.799, 17.668], [0.33, 6.289, 21.942], [0.526, 1.868, 17.968], [7.321, 2.475, 23.46], [7.25, 0.813, 19.74], [9.058, 0.995, 17.857], [0.209, 5.835, 15.979], [0.272, 8.844, 19.401], [9.072, 3.625, 23.037], [3.78, 3.522, 19.425], [8.696, 5.918, 15.278], [2.068, -0.371, 21.452], [9.029, -0.538, 19.339], [0.333, 9.266, 16.272], [7.152, 1.896, 17.933], [2.071, 3.624, 23.037], [3.897, 7.294, 18.291], [5.573, 2.157, 21.642], [3.829, 1.983, 18.003], [3.822, 4.916, 23.403], [0.319, 1.039, 21.935], [3.836, 7.724, 23.464], [9.112, 4.903, 19.343], [8.852, 6.04, 17.676], [5.574, 3.626, 23.031], [7.329, 7.725, 23.462], [5.58, 7.409, 21.64], [7.222, 7.373, 18.148], [2.396, 5.926, 17.582], [9.072, 4.885, 21.456], [2.064, 4.666, 19.134], [3.85, 8.705, 19.786], [9.082, 8.877, 23.033], [9.083, 7.407, 21.649], [5.542, 5.99, 17.943], [0.348, 0.816, 19.772], [7.575, 3.571, 19.06], [0.334, 7.722, 23.469], [7.327, 6.029, 19.82], [5.618, 4.579, 19.28], [2.112, 9.825, 19.373], [7.325, 1.041, 21.931], [5.582, 8.874, 23.032], [0.128, 3.602, 18.959], [3.749, 5.992, 19.823], [5.577, -0.368, 21.45], [7.32, 4.918, 23.409], [7.329, 6.292, 21.936], [3.826, -0.334, 23.406], [2.071, 2.153, 21.652], [9.078, -0.368, 21.446], [2.066, 4.881, 21.454], [7.077, 1.6, 15.935], [3.876, 0.786, 19.776], [3.982, 4.821, 15.245], [1.344, 3.464, 14.237], [0.324, 4.914, 23.414], [2.081, 8.874, 23.038], [7.221, 4.578, 15.761], [9.072, 2.159, 21.644], [5.721, 3.406, 15.159], [0.327, 7.548, 17.57], [6.095, 6.307, 12.202], [9.315, 4.383, 14.166], [7.249, 7.3, 16.112], [2.111, 5.443, 15.127], [-0.031, 3.918, 11.953], [4.045, 1.693, 15.821], [2.127, 1.99, 15.332], [0.326, 1.53, 16.021], [5.576, 0.066, 15.716], [1.826, 7.622, 14.209], [5.056, 8.559, 14.925], [9.283, -0.107, 15.665], [0.239, 9.836, 13.652], [9.91, 1.82, 13.472], [2.149, 3.177, 17.481], [7.024, 6.924, 13.755], [3.646, 8.318, 13.577], [2.33, 8.488, 17.82]]}, "run_times": ["melt and quench of 2 cells with the learned potential PET-MAD, 64 runs (164 atoms): 2,116 to 5,305 s each on 4 vCPUs (AMD EPYC, Intel Xeon).", "r²SCAN relaxation, 128 runs (164 atoms): 418 to 20,547 s each on 16 vCPUs (AMD EPYC, Intel Xeon).", "HSE06 single point, 4 runs (164 atoms): 503 to 865 s each on 16 vCPUs (AMD EPYC, Intel Xeon)."]}